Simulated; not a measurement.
{"formula": "ZnO2", "space_group": "Pa-3", "property": "vacancy", "of": {"defect": "O vacancy", "charge": 0}, "method": {"name": "r²SCAN supercell, relaxed in a fixed cell", "program": "dft", "known_error": "In 25 pure metals the vacancy's energy was 0.3 eV from the measured one on average and up to 1.1 eV off, and O's in twelve oxides 0.8 eV and up to 1.9; no alloy or metallic compound was checked, and of magnetic compounds only two oxides, whose O vacancies were 0.3 and 0.9 eV too high."}, "notes": ["It is in a supercell of 108 atoms that repeats every 10.9 Å.", "Only the neutral defect was calculated, though in a crystal with a gap a charged one may cost less.", "The remaining notes are on the crystal's structure and ground state.", "The gap in r²SCAN is typically 20 to 30% too narrow, by our tests."], "caution": "Some of these results are doubtful; see the notes after them.", "structure": {"cell": {"a": 4.873}, "sites": [["Zn", "4a", 0, 0, 0], ["O", "8c", 0.4122, 0.4122, 0.4122]], "relaxed_in": "r²SCAN", "starting_structure": "a calculated one from the Materials Project"}, "values": {"formation_energy_with_its_atom_put_in_its_element_eV": 0.64, "the_same_with_no_atom_moved_eV": 1.41, "element_as": "O₂ molecules", "change_of_net_moment_muB": 0.0}, "ground_state": {"method": "r²SCAN", "program": "dft", "energy_above_hull_meV_per_atom": 213, "magnetic_order": "none"}, "notes_on_the_results": {"notes": ["Relaxing moves the nearest atom, O, by 0.41 Å inwards.", "The crystal's gap in r²SCAN is 2.88 eV, and the vacancy leaves no level deep in it, and no free electrons or holes. Its empty levels lie down to about 0.2 eV under the conduction band.", "A learned potential (PET-OMat) gave DFT its first guess, and found no other low minimum by pushing the atoms around this vacancy. From the undistorted crystal, DFT reached the same energy.", "The crystal lies above a mixture that has elemental O, so O's chemical potential in it may be above the element's, which would raise the energy by as much.", "The remaining notes are on the crystal's structure and ground state.", "Learned potentials relaxed some other structures of this formula and put them higher, and DFT didn't calculate them, so one may still be lower."]}, "run_times": {"this_property": ["The learned potential PET-OMat, relaxations of a supercell with a vacancy (107 atoms, 1 defect position): 74 s on 16 vCPUs (AMD EPYC).", "r²SCAN relaxation in a fixed cell, 3 runs (9 k-points): from 41 s (108 atoms, 4 steps) to 55 s (107 atoms, 6 steps) on 16 vCPUs (AMD EPYC), summing to 2.4 min.", "r²SCAN single point, 6 runs (107 atoms): from 28 s (9 k-points) to 71 s (9 k-points, spin-polarised) on 16 vCPUs (AMD EPYC), summing to 5.4 min.", "r²SCAN single point, 2 runs (12 atoms): 4 s (81 k-points) and 18 s (243 k-points) on 4 vCPUs (AMD EPYC).", "Together these used 2.4 vCPU-hours.", "Its runs, timed or not, include those on the perfect crystal, but not any shared ones behind its element's energy."]}}